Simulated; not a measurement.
{"property": "XPS core-level shifts at a defect", "host": "rutile TiO₂", "formula": "TiO2", "space_group": "P4_2/mnm", "defect": "Ag on a site of Ti", "symbol": "Ag_Ti(-3)", "charge": -3, "series": ["Core-level shifts of the host's atoms around a guest on a site of Ti in rutile TiO₂"], "method": "Every value is calculated by DFT, and not measured, in the plane-wave PAW program VASP 6.6.1. The cell has 144 sites, on a lattice from r²SCAN in our DFT code, with one mean-value k-point, a cutoff of 410 eV and the PAW files Ag, O and Ti_sv. The start is the lowest state of this charge in an earlier search of many sites, shapes and spins, in r²SCAN and HSE06. Its relaxation is in the meta-GGA r²SCAN, as a closed shell. That state's bonds, charges and core levels are used to choose at most three atoms, within 5.5 Å of the defect. On that structure, r²SCAN, the screened hybrid HSE06 and the GGA PBEsol give each one's binding energy as the difference of two total energies (ΔSCF), without and with a whole core hole. Its electron leaves the cell, the valence electrons relax, and the atoms and the other core electrons are held. The hole has no spin, and there is no spin–orbit coupling. Such an energy holds a constant of the PAW file, so only its shift is given, from a reference in the same supercell. Our own code aligns each cell with the perfect one by its far atoms' core levels, and takes out the potential of a charged defect's images, as Kumagai and Oba's point charges (Phys. Rev. B 89, 195205) in the crystal's calculated static permittivity. Bader charges are from critic2, with the smooth valence density summed in the whole density's basins, so they can differ from all-electron ones. The warm-ups start from neutral atoms' density, which in a charged cell draws a harmless warning from VASP's mixer (BRMIX).", "definitions": "A positive shift is to a higher binding energy. It's that between two peaks of one sample, with one Fermi level, in the limit of few defects. A defect that moves the Fermi level also moves all the peaks together, which isn't counted. A charged defect's own potential is counted, with no screening by free carriers or by a nearby defect of the other sign. The initial-state part is from the Kohn–Sham core level in the ground state, and the screening part is the rest, which is negative where the electrons screen the hole better than at the reference. The final state is the one that an SCF with a closed shell reached, and there are no satellites, widths or intensities. Few atoms lie beside a dilute defect, so a shift doesn't show that its peak could be seen. A small v is a vacancy.", "lab_check": "This method missed its lab check, whose mark was a mean miss of 25%. On 36 shifts of a host's atom with one or two known bonds changed, r²SCAN's mean miss was 0.63 eV, or 56% of the measured shifts' mean size (59% in HSE06 and 52% in PBEsol). Of the 34 that were measured at 0.3 eV or more, it gave 33 the right sign and 1 almost no shift, but it gave the smaller shift of Si–H in silicon the wrong sign. All are lines of O, C, Si, Ge or As, so no metal's line was checked, and none was measured at a lone defect in a bulk crystal. They are of the same bond at a surface, at an interface or in a film, where its strain, screening and charge differ. Our shift was too large in 13 of the 14 where our defect was charged (mostly O–H), and too small in 15 of the 22 where it was neutral. On 6 shifts between two forms of a guest, mostly in heavily doped or implanted samples, r²SCAN's mean miss was 2.55 eV (89%), with every sign right. Most of that miss is from two shifts in SiO₂ between forms of opposite charge, which it made about 2.5 times too large.", "known_error": "In our tests in r²SCAN, a cell about twice as large moved 35 shifts at 16 charged defects by a mean 0.02 eV (1.5% of their mean size) and at most 0.08, and 12 shifts at 6 neutral ones by a mean 0.04 eV (6%) and at most 0.15, at a deep defect in silicon. A cutoff of 600 eV with harder PAW files for the light elements moved 20 shifts by a mean 0.01 eV (0.7%). Like atoms' core levels in the perfect cells differ by up to 0.04 eV, and mostly by under 0.01, so a shift of under 0.1 eV means little. Searching 47 defects again, with three times the random moves, found a state that was over 0.1 eV lower at 5 of their 154 stable charges (3%), all in oxides.", "notes": ["Ag's own line isn't given, as this defect is the reference for Ag's other forms in this crystal."], "lines": [{"line": "O 1s", "atom": "O5", "which": "the O whose bonds the defect changes most, or one of several such, which is on or near a site of its own, 2.3 Å from the nearest part of the defect", "neighbours_in_r²SCAN": "2 Ti at 1.82 to 1.85 Å and 1 Ag at 2.27 Å", "Bader_charge_in_r²SCAN_e": -1.08, "against": "the line of O in the perfect crystal", "shift_eV": {"r²SCAN": -0.3, "HSE06": -0.43, "PBEsol": -0.21}, "agreement_between_methods": "The three methods agree on the sign. They span 0.22 eV, or 70% of their mean size.", "parts_in_r²SCAN_eV": {"initial_state": -0.17, "screening": -0.13}, "alignment_and_images_included_in_r²SCAN_eV": 0.06, "reference_sites_in_r²SCAN": [{"neighbours": "3 Ti at 1.95 to 1.98 Å", "Bader_charge_e": -1.17}]}, {"line": "Ti 2p", "atom": "Ti9", "which": "of the Ti at and around the defect, the one with the largest initial-state shift, which is on or near a site of its own, 2.9 Å from the nearest part of the defect", "neighbours_in_r²SCAN": "6 O at 1.85 to 2.02 Å", "Bader_charge_in_r²SCAN_e": 2.31, "against": "the line of Ti in the perfect crystal", "note": "With the hole the lowest empty level lies only 0.16 eV in r²SCAN and 0.12 eV in PBEsol above the highest filled one, at this k-point. So some charge may have fallen towards that hole, or another final state may lie close by, and this shift is less sure.", "shift_eV": {"r²SCAN": -0.58, "HSE06": -0.68, "PBEsol": -0.48}, "agreement_between_methods": "The three methods agree on the sign. They span 0.20 eV, or 34% of their mean size.", "parts_in_r²SCAN_eV": {"initial_state": -0.4, "screening": -0.18}, "alignment_and_images_included_in_r²SCAN_eV": 0.06, "reference_sites_in_r²SCAN": [{"neighbours": "6 O at 1.95 to 1.98 Å", "Bader_charge_e": 2.34}]}], "structure_in_r²SCAN": {"shape": "One Ag lies on a 6-fold site of Ti, with 6 O at 2.13 to 2.27 Å.", "largest_force_eV_per_Å": 0.02, "triplet_above_the_closed_shell_at_this_structure_and_k_point_eV": 1.4, "nearest_and_most_shifted_atoms": {"columns": "atom, x, y and z (Å from the defect's middle), Bader charge (e), and initial-state shift (eV; O 1s and Ti 2p) from its own site in the perfect crystal, or for one of the defect's own atoms from its reference", "rows": ["Ag1 0.000 0.000 0.000 +0.87 –", "O2 -1.505 1.502 -0.001 -1.07 +0.14", "O3 1.502 -1.505 -0.001 -1.07 +0.14", "O4 1.009 1.009 -1.758 -1.08 -0.17", "O5 1.007 1.008 1.761 -1.08 -0.17", "O6 -1.010 -1.011 1.758 -1.08 -0.17", "O7 -1.009 -1.010 -1.759 -1.08 -0.17", "Ti8 0.001 0.001 -2.935 +2.31 -0.39", "Ti9 -0.003 -0.003 2.936 +2.31 -0.40", "O10 3.181 1.384 0.000 -1.19 +0.07", "O11 -3.182 -1.385 -0.001 -1.19 +0.07", "O12 1.386 3.182 -0.001 -1.19 +0.07", "O13 -1.388 -3.184 -0.001 -1.19 +0.07", "Ti14 2.280 2.280 1.471 +2.30 -0.38", "Ti15 -2.281 -2.281 -1.473 +2.30 -0.38", "Ti16 2.283 2.282 -1.471 +2.30 -0.38", "Ti17 -2.284 -2.283 1.469 +2.30 -0.38", "Ti18 -2.296 2.298 -1.457 +2.30 -0.26", "Ti19 2.294 -2.301 -1.457 +2.30 -0.26"]}, "primitive_cell_Å": ["0.0000 0.0000 2.9532", "4.5962 0.0000 0.0000", "0.0000 4.5962 0.0000"], "supercell_matrix": [[3, 0, 2], [-3, 2, 0], [-3, 0, 2]], "nearest_image_Å": 12.8}, "run_times": ["r²SCAN relaxation in VASP, with core levels and a triplet's single point (144 atoms): 1,143 s on 16 vCPUs (Intel Xeon).", "r²SCAN relaxation of the perfect cell in VASP, with core levels and Bader charges (144 atoms): 364 s on 16 vCPUs (AMD EPYC).", "r²SCAN single point in VASP, and its Bader charges in critic2, 2 runs (144 atoms): 256 to 379 s each on 16 vCPUs (AMD EPYC).", "r²SCAN single points without a core hole and with each, in VASP, from a semilocal warm-up, 3 runs (144 atoms): 408 to 1,202 s each on 16 vCPUs (AMD EPYC, Intel Xeon).", "HSE06 single point without a core hole, in VASP, from a semilocal warm-up, 2 runs (144 atoms): 1,657 to 1,712 s each on 16 vCPUs (AMD EPYC).", "HSE06 single point with a core hole, in VASP, from a semilocal warm-up, 4 runs (144 atoms): 2,156 to 21,848 s each on 16 vCPUs (AMD EPYC).", "PBEsol single points without a core hole and with each, in VASP, from a semilocal warm-up, 3 runs (144 atoms): 265 to 702 s each on 16 vCPUs (AMD EPYC).", "PBEsol single point without a core hole, in VASP, from a semilocal warm-up (144 atoms): 177 s on 16 vCPUs (AMD EPYC)."]}